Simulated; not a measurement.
{"conductor": "Au (fcc)", "space_group": "Fm-3m (225)", "shape": "a free-standing (110) film", "atoms_in_the_bare_cut's_repeat": "Au3", "nominal_thickness_nm_at_r²SCAN's_lattice": 0.44, "series": ["The (110) films of Au (fcc)"], "about": "The ballistic conductance counts the channels that are open along the current, with the atoms at rest. It's the most that this perfect periodic structure could pass, with ideal contacts, and isn't a resistivity: a real line conducts far less once it's longer than a mean free path, and roughness can scatter its surface's states most.", "method": "Plane-wave PAW DFT in VASP, in r²SCAN, PBEsol, RPBE and PBEsol+SOC, at 450 eV, with the datasets Au, about 15 Å of vacuum and no dipole correction. The structure is r²SCAN's, and in PBEsol and RPBE it's scaled evenly to that method's own bulk volume, without being relaxed again. PBEsol+SOC adds spin–orbit coupling to PBEsol's converged potential, without further self-consistency. The self-consistent run, which gives the work function, has a Gaussian smearing of 0.06 eV, and k-points that span 96 Å or more. In its fixed potential we took the bands and their slopes at 416 k-points in r²SCAN, on a mesh that is 2 times as fine near the Fermi level. Our own script then continued each level linearly across its cell of that mesh, found the chemical potential at 300 K, and averaged the number of open channels over the electrons' energies. The bulk's values are calculated likewise, along the same direction. The nominal thickness is that of a layer that holds the conductor's atoms at the bulk's mean volume for an atom. The excess energy is at 0 K, over as much of the bulk crystal as its atoms make. 1 fΩ m² is 10⁻¹⁵ Ω m², and one quantum is 77.5 µS.", "structure_found_by": "It's a flat cut through the crystal. It keeps r²SCAN's bulk lattice along its plane, in the shortest repeat. PBEsol relaxed all its atoms, both as cut and from a shaken start with no symmetry. The shaken one ended no lower, to within 4 meV, so r²SCAN then relaxed the other. Longer repeats and other packings weren't searched, so it needn't be the lowest form, and a real film might reconstruct or break up. r²SCAN's relaxation has 0.1 eV of smearing, and k-points that span 40 Å or more. With those it also tried a start with parallel moments and one with mixed signs. No moment of 0.1 μB stayed that lowers the cell by 3 meV, so the final runs start with no spin.", "tests": "Our sums gave free electrons' exact conductance within 1% in one, two and three dimensions, but they can miscount at a node or a small gap, usually upwards, unless the mesh there is very fine. Several metals' bulk conductances are within about 1% of those that a second code, our DFT code, gave by another method, and CoSi's and CuAl2's within 3%. A finer mesh moved most tested bulks' by at most about 1%. In seven films, of Cu, Ru, Mo, NiAl, MoP, CoSi and NbAs, a cutoff of 600 eV, 5 Å more vacuum, denser k-points or a finer mesh for the bands moved r²SCAN's conductance by at most 1.1%, its excess energy by 0.4% and its work function by 0.03 eV (0.7%). ", "lab_check": "The conductance hasn't been checked against measurements. The work functions missed our check, on 24 clean faces of ten elements, in films of 1.5 nm or more, against Derry, Kern and Worth's recommended values (as arXiv:1902.07811 quotes them). On average r²SCAN's were 0.28 eV (5.9%) off, PBEsol's 0.20 eV (4.2%) and RPBE's 0.41 eV (8.7%), mostly too low, where our mark was 5%. Their changes between faces were 38 to 43% off, against a mark of 35%, though about 89% had the right sign.", "results": {"r²SCAN": {"ballistic_conductance_along": {"[1-10]": {"in_quanta_of_2e2_over_h_per_nm_of_width": 5.67, "per_area_of_the_cross_section_per_fOhm_m2": 1.0, "the_bulk's_per_fOhm_m2": 0.902, "over_the_bulk's": 1.11, "quanta_with_the_chemical_potential_shifted_by_eV": {"-0.2": 5.48, "-0.1": 5.58, "+0.1": 5.76, "+0.2": 5.85}, "conductivity_over_the_bulk's_if_all_states_had_one_lifetime": 1.06}, "[001]": {"in_quanta_of_2e2_over_h_per_nm_of_width": 5.03, "per_area_of_the_cross_section_per_fOhm_m2": 0.89, "the_bulk's_per_fOhm_m2": 0.867, "over_the_bulk's": 1.03, "quanta_with_the_chemical_potential_shifted_by_eV": {"-0.2": 4.77, "-0.1": 4.91, "+0.1": 5.14, "+0.2": 5.2}, "conductivity_over_the_bulk's_if_all_states_had_one_lifetime": 0.815}}, "density_of_states_at_the_chemical_potential_per_eV_and_atom_of_the_conductor": 0.32, "the_bulk's_density_of_states": 0.27, "work_function_eV": 5.17, "excess_energy_eV_per_atom": 0.571, "excess_energy_per_nominal_surface_J_m2": 1.14}, "PBEsol": {"lengths_scaled_by": 0.9891, "ballistic_conductance_along": {"[1-10]": {"in_quanta_of_2e2_over_h_per_nm_of_width": 5.77, "per_area_of_the_cross_section_per_fOhm_m2": 1.03, "the_bulk's_per_fOhm_m2": 0.918, "over_the_bulk's": 1.12, "quanta_with_the_chemical_potential_shifted_by_eV": {"-0.2": 5.58, "-0.1": 5.68, "+0.1": 5.86, "+0.2": 5.95}, "conductivity_over_the_bulk's_if_all_states_had_one_lifetime": 1.07}, "[001]": {"in_quanta_of_2e2_over_h_per_nm_of_width": 5.07, "per_area_of_the_cross_section_per_fOhm_m2": 0.907, "the_bulk's_per_fOhm_m2": 0.883, "over_the_bulk's": 1.03, "quanta_with_the_chemical_potential_shifted_by_eV": {"-0.2": 4.78, "-0.1": 4.94, "+0.1": 5.2, "+0.2": 5.3}, "conductivity_over_the_bulk's_if_all_states_had_one_lifetime": 0.835}}, "density_of_states_at_the_chemical_potential_per_eV_and_atom_of_the_conductor": 0.33, "the_bulk's_density_of_states": 0.284, "work_function_eV": 5.23, "excess_energy_eV_per_atom": 0.63, "excess_energy_per_nominal_surface_J_m2": 1.28}, "RPBE": {"lengths_scaled_by": 1.0173, "ballistic_conductance_along": {"[1-10]": {"in_quanta_of_2e2_over_h_per_nm_of_width": 5.56, "per_area_of_the_cross_section_per_fOhm_m2": 0.968, "the_bulk's_per_fOhm_m2": 0.873, "over_the_bulk's": 1.11, "quanta_with_the_chemical_potential_shifted_by_eV": {"-0.2": 5.33, "-0.1": 5.45, "+0.1": 5.66, "+0.2": 5.77}, "conductivity_over_the_bulk's_if_all_states_had_one_lifetime": 1.06}, "[001]": {"in_quanta_of_2e2_over_h_per_nm_of_width": 4.94, "per_area_of_the_cross_section_per_fOhm_m2": 0.86, "the_bulk's_per_fOhm_m2": 0.839, "over_the_bulk's": 1.03, "quanta_with_the_chemical_potential_shifted_by_eV": {"-0.2": 4.55, "-0.1": 4.79, "+0.1": 5.06, "+0.2": 5.12}, "conductivity_over_the_bulk's_if_all_states_had_one_lifetime": 0.803}}, "density_of_states_at_the_chemical_potential_per_eV_and_atom_of_the_conductor": 0.353, "the_bulk's_density_of_states": 0.295, "work_function_eV": 4.98, "excess_energy_eV_per_atom": 0.373, "excess_energy_per_nominal_surface_J_m2": 0.72}, "PBEsol+SOC": {"lengths_scaled_by": 0.9891, "ballistic_conductance_along": {"[1-10]": {"in_quanta_of_2e2_over_h_per_nm_of_width": 5.77, "per_area_of_the_cross_section_per_fOhm_m2": 1.03, "the_bulk's_per_fOhm_m2": 0.917, "over_the_bulk's": 1.13, "quanta_with_the_chemical_potential_shifted_by_eV": {"-0.2": 5.56, "-0.1": 5.68, "+0.1": 5.86, "+0.2": 5.95}, "conductivity_over_the_bulk's_if_all_states_had_one_lifetime": 1.06}, "[001]": {"in_quanta_of_2e2_over_h_per_nm_of_width": 4.63, "per_area_of_the_cross_section_per_fOhm_m2": 0.829, "the_bulk's_per_fOhm_m2": 0.883, "over_the_bulk's": 0.938, "quanta_with_the_chemical_potential_shifted_by_eV": {"-0.2": 4.26, "-0.1": 4.47, "+0.1": 4.78, "+0.2": 4.9}, "conductivity_over_the_bulk's_if_all_states_had_one_lifetime": 0.718}}, "density_of_states_at_the_chemical_potential_per_eV_and_atom_of_the_conductor": 0.349, "the_bulk's_density_of_states": 0.3}}, "agreement_on_the_conductance_per_area": {"[1-10]": {"range_across_methods_as_percent_of_their_mean": 6, "it_is": "above the bulk's in every method"}, "[001]": {"range_across_methods_as_percent_of_their_mean": 9, "it_is": "within 3% of the bulk's in at least one method"}}, "inside_the_film": {"about": "In r²SCAN. The shares of the conductance along [1-10] weigh each state by its projections on the atoms' spheres, which favour d orbitals.", "layers": 3, "spacings_of_the_top_layers_in_the_bulk_and_here_A": [[1.459, 1.397], [1.459, 1.397]], "percent_of_the_conductance_by_layer_from_the_top": [["Au", 32.7], ["Au", 34.5], ["Au", 32.7]]}, "structure_in_r²SCAN": {"repeat_A": [[2.9184, 0.0, 0.0], [0.0, 4.1272, 0.0]], "currents'_directions": {"[1-10]": [1.0, 0.0, 0.0], "[001]": [0.0, 1.0, 0.0]}, "atoms_A": [["Au", 0.0, 0.0, 7.553], ["Au", 1.459, 2.064, 8.95], ["Au", 0.0, 0.0, 10.347]]}, "run_times": ["r²SCAN relaxation of a bulk crystal, in VASP, 2 runs (1 atoms): 11 to 29 s each on 16 vCPUs (AMD EPYC, Intel Xeon).", "r²SCAN bands of a bulk crystal, in VASP (1 atoms): 140 s on 16 vCPUs (AMD EPYC).", "PBEsol relaxation of a bulk crystal, in VASP, 2 runs (1 atoms): 5 to 12 s each on 16 vCPUs (AMD EPYC).", "PBEsol bands of a bulk crystal, in VASP (1 atoms): 50 s on 16 vCPUs (AMD EPYC).", "RPBE relaxation of a bulk crystal, in VASP, 2 runs (1 atoms): 8 to 11 s each on 16 vCPUs (AMD EPYC).", "RPBE bands of a bulk crystal, in VASP (1 atoms): 76 s on 16 vCPUs (Intel Xeon).", "PBEsol bands with spin–orbit coupling of a bulk crystal, in VASP (1 atoms): 169 s on 16 vCPUs (Intel Xeon).", "PBEsol relaxation of a film, in VASP, 2 runs (3 atoms): 34 to 64 s each on 16 vCPUs (AMD EPYC).", "r²SCAN relaxation of a film, in VASP (3 atoms): 131 s on 16 vCPUs (AMD EPYC).", "r²SCAN single point of a film, in VASP, 2 runs (3 atoms): 112 to 146 s each on 16 vCPUs (AMD EPYC, Intel Xeon).", "r²SCAN bands of a film, in VASP (3 atoms): 623 s on 16 vCPUs (Intel Xeon).", "r²SCAN single point of a bulk crystal, in VASP (1 atoms): 349 s on 16 vCPUs (AMD EPYC).", "PBEsol bands of a film, in VASP (3 atoms): 271 s on 16 vCPUs (Intel Xeon).", "PBEsol single point of a bulk crystal, in VASP (1 atoms): 70 s on 16 vCPUs (AMD EPYC).", "RPBE bands of a film, in VASP (3 atoms): 258 s on 16 vCPUs (AMD EPYC).", "RPBE single point of a bulk crystal, in VASP (1 atoms): 87 s on 16 vCPUs (AMD EPYC).", "PBEsol bands with spin–orbit coupling of a film, in VASP (3 atoms): 728 s on 16 vCPUs (Intel Xeon)."]}